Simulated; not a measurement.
{"formula": "KNaAuP", "space_group": "P2_1/m", "property": "Mössbauer parameters", "of": {"nucleus": "197Au"}, "method": {"name": "r²SCAN+rVV10", "program": "dft", "known_error": "Those of linear gold(I) were 11 to 38% too small, and those of square-planar gold(III) up to 1.9 mm/s off, most of all where the measured one is near zero."}, "notes": ["Spin–orbit coupling is left out, which can move the gradients at and beside Au. In our tests it moved some heavy elements' by next to nothing, and Bi's in Bi₂Se₃ by over half.", "The line was fitted to shifts from −1.47 to +2.45 mm/s, so one outside that range may be further off.", "The remaining notes are on the crystal's structure and ground state.", "With spin–orbit coupling a gap in r²SCAN+rVV10 is usually too narrow, so it needn't be nearer the real one than the gap without."], "caution": "The crystal's structure or ground state is in some doubt; see the notes after the results.", "structure": {"cell": {"a": 5.662, "b": 5.804, "c": 6.088, "beta": 104.52}, "sites": [["K", "2e", 0.4559, 0.25, 0.8224], ["Na", "2e", 0.8218, 0.25, 0.4924], ["Au", "2a", 0, 0, 0], ["P", "2e", 0.2414, 0.25, 0.2854]], "relaxed_in": "r²SCAN+rVV10", "starting_structure": "a calculated one from the Open Quantum Materials Database"}, "values": {"sites": {"Au": {"isomer_shift_mm_per_s": null, "quadrupole_splitting_mm_per_s": -5.96, "Vzz_1e21_V_per_m2": -54.8, "asymmetry": 0.39, "Vzz_axis": "towards a neighbouring P"}}}, "ground_state": {"method": "r²SCAN+rVV10", "program": "dft", "energy_above_hull_meV_per_atom": 23, "magnetic_order": "none"}, "notes_on_the_results": {"notes": ["The parameters are for atoms at rest. Velocities are for the γ ray of 77.3 keV. The splitting has the sign of eQVzz, for the ground level's tabulated quadrupole moment Q of +547 mb (Stone, IAEA, INDC(NDS)-0833, 2021).", "At Au the isomer shift comes out as +3.65 mm/s.", "By Löwdin's projections in the DFT code, Au's d orbitals hold 9.71 electrons, and dxy + dx²−y² − (dxz + dyz)/2 − dz² is +0.19, with z along the axis of Vzz. These counts move charge from anions to cations, so they compare only between sites with like neighbours, and to about 0.03 electron. A positive imbalance makes Vzz more positive, but uneven p orbitals, which aren't counted, often outweigh it.", "The isomer shift is against a source in Pt, from the density at the nucleus by a straight line that is fitted to the measured shifts of 12 sites. It misses those by nearly a fifth of their range, so the shift isn't given as a value.", "The remaining notes are on the crystal's structure and ground state.", "At its size, the gap in r²SCAN+rVV10 is typically 20 to 40% too narrow, by our tests, and can be under half the real one."]}, "run_times": {"this_property": ["r²SCAN+rVV10 single point with electric field gradients (8 atoms, 200 k-points): 13 s on 4 vCPUs (Intel Xeon).", "r²SCAN+rVV10 single point (8 atoms, 200 k-points): 27 s on 4 vCPUs (Intel Xeon).", "Together these used 2.7 vCPU-minutes."]}}